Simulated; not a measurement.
{"formula": "Fe3O(TeO3)3Cl", "space_group": "P2_1/c", "property": "magnetic ground state among collinear orders", "method": {"name": "r²SCAN+U (U = 2.5 eV on Fe)", "program": "dft", "known_error": "On oxides and halides with a U in our tests, it told rightly whether a magnet has a net moment or is an antiferromagnet in 158 of 184, missed measured ordered moments by 0.3 μB on average, and gave an order to 10 of 11 that really have none. Its competing phases and elements may have used any of our builds. Put on one zero, their energies agreed within 0.13 meV per atom in nine of ten, but about one magnetic run in fifty ended in another state."}, "notes": ["The moments are spins alone, and a site's is that within a sphere whose radius is about 0.4 of its atom's shortest bond.", "A label such as Fe1 counts that element's sites, in the structure's order.", "The values with spin–orbit coupling rest on a further run, with no atom moved and the spins started along c. All the others leave it out.", "In our tests on oxides, the gap in r²SCAN with a U missed measured ones by 0.5 eV on average, and was about as often too wide as too narrow."], "caution": "Some of these results are doubtful; see the notes after them.", "structure": {"cell": {"a": 4.934, "b": 16.276, "c": 13.021, "beta": 109.78}, "sites": [["Fe", "4e", 0.1345, 0.065, 0.0938], ["Fe", "4e", 0.2072, 0.2376, 0.72], ["Fe", "4e", 0.3594, 0.0523, 0.8972], ["Te", "4e", 0.169, 0.6194, 0.2153], ["Te", "4e", 0.3677, 0.5851, 0.8003], ["Te", "4e", 0.434, 0.2468, 0.9966], ["Cl", "4e", 0.4252, 0.5884, 0.0521], ["O", "4e", 0.0106, 0.651, 0.3306], ["O", "4e", 0.0579, 0.5275, 0.6938], ["O", "4e", 0.1395, 0.6696, 0.8175], ["O", "4e", 0.15, 0.233, 0.3595], ["O", "4e", 0.2376, 0.2013, 0.5781], ["O", "4e", 0.249, 0.5269, 0.5021], ["O", "4e", 0.2682, 0.1368, 0.9952], ["O", "4e", 0.437, 0.7019, 0.2547], ["O", "4e", 0.4502, 0.5408, 0.309], ["O", "4e", 0.4625, 0.1345, 0.8003]], "relaxed_in": "r²SCAN+U (U = 2.5 eV on Fe)", "starting_structure": "a calculated one from the Materials Project"}, "values": {"magnetic_order": "antiferromagnetic", "kind_of_order_is_decided_in_this_method": true, "net_moment_μB_per_formula_unit": 0.0, "site_moments_μB": {"Fe1": [3.97, -3.97], "Fe2": [3.96, -3.96], "Fe3": [3.97, -3.97], "O2": [0.12, -0.12], "O3": [0.06, -0.06], "O4": [0.08, -0.08], "O5": [0.08, -0.08], "O8": [0.07, -0.07], "O9": [0.14, -0.14]}, "with_spin_orbit": {"sizes_of_spin_moments_μB": {"Fe": 3.96}}, "without_it_on_the_same_k_points": {"sizes_of_spin_moments_μB": {"Fe": 3.97}}, "list_of_orders": [{"order": "the ground state's order (spins opposed in all of the Fe1–Fe3 pairs at 3.07 Å, all of the Fe3–Fe3 pairs at 3.08 Å, none of the Fe1–Fe3 pairs at 3.11 Å, none at 3.13 Å, all of the Fe1–Fe2 pairs at 3.58 Å and all of the Fe1–Fe3 pairs at 3.88 Å)", "energy_meV_per_magnetic_atom": -58}, {"order": "spins opposed in all of the Fe1–Fe3 pairs at 3.07 Å, none of the Fe3–Fe3 pairs at 3.08 Å, all of the Fe1–Fe3 pairs at 3.11 Å, all at 3.13 Å, all of the Fe1–Fe2 pairs at 3.58 Å and all of the Fe1–Fe3 pairs at 3.88 Å", "energy_meV_per_magnetic_atom": -57}, {"order": "spins opposed in none of the Fe1–Fe3 pairs at 3.07 Å, none of the Fe3–Fe3 pairs at 3.08 Å, none of the Fe1–Fe3 pairs at 3.11 Å, all at 3.13 Å, all of the Fe1–Fe2 pairs at 3.58 Å and all of the Fe1–Fe3 pairs at 3.88 Å", "energy_meV_per_magnetic_atom": -54}, {"order": "parallel spins", "energy_meV_per_magnetic_atom": 0}]}, "ground_state": {"method": "r²SCAN+U", "program": "dft", "energy_above_hull_meV_per_atom": 1}, "notes_on_the_results": {"notes": ["By their coarse meshes of k-points, the list's energies can be several meV off.", "Spins are opposed in all of the Fe3–Fe3 pairs at 3.08 Å and in 1/3 of the Fe1–Fe3 pairs at 3.12 Å. The pairs that O bridges at over 140° are Fe–O–Fe at 3.82 Å (150°), all opposed.", "This is the lowest state found from 68 collinear starts. The list's distances and energies, per Fe, are from rougher runs with fewer k-points, on the structure relaxed from parallel spins. With the two compared states relaxed and with the full k-points, this state lies 62 meV per Fe below parallel spins. The list leaves out further states, from −53 up."]}}